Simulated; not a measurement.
{"formula": "LaScPt2Si2", "space_group": "P-3m1", "property": "surface energy and work function", "of": {"face": "(1 0 -1 0)", "termination": "half a plane of LaSc, with PtSi at 1.24 Å beneath it as cut"}, "method": {"name": "r²SCAN on a slab", "program": "dft", "known_error": "In our r²SCAN tests, work functions were 0.2 eV too low on average and up to 0.7 (37 faces of 16 crystals), and five elements' mean surface energies within 21% of measurement; compounds' are untested."}, "notes": ["The surface stress is rough: in our test on one face of a metal, it went from 0.8 to 1.9 N/m with the mesh and the thickness.", "The cut leaves half of one plane on each side, and a face that ends in a whole plane can have very different values.", "The cut breaks 9.7 La–Pt (3.33 Å), 9.7 La–Si (3.29 Å), 9.7 Sc–Pt (2.84 Å), 9.7 Sc–Si (2.87 Å), 6.4 La–Sc (3.61 Å) and 6.4 Pt–Si (2.48 Å) bonds per nm², for the two new faces together.", "The slab is bare and stoichiometric. A learned potential (PET-OMat) chose its cut and starting positions, from which r²SCAN relaxed it. A reconstruction may have been missed, and no other thickness was tried.", "The values leave out spin–orbit coupling."], "caution": "Some of these results are doubtful; see the notes after them.", "structure": {"cell": {"a": 4.298, "c": 7.219}, "sites": [["La", "1a", 0, 0, 0], ["Sc", "1b", 0, 0, 0.5], ["Pt", "2d", "1/3", "2/3", 0.3085], ["Si", "2d", "1/3", "2/3", 0.6999]], "relaxed_in": "r²SCAN", "starting_structure": "a calculated one from the Alexandria database", "slab": {"atoms": 48, "thickness_A": 14.9, "surface_cell": {"a": 7.22, "b": 8.6, "gamma": 90.0}}}, "values": {"surface_energy_J_per_m2": 1.89, "work_function_eV": 2.37, "tensile_surface_stress_averaged_over_directions_N_per_m": 1.2, "outer_atoms_move_out_from_slab_middle_A": {"Sc": -0.14, "La": -0.43}}, "ground_state": {"method": "r²SCAN", "program": "dft", "energy_above_hull_meV_per_atom": 9, "magnetic_order": "none"}, "notes_on_the_results": {"notes": ["Those differ slightly, which adds to the error of any difference between the runs, and can by itself fail a check.", "Another cut of this face gives 1.82 J/m², as the mean of its two sides.", "Another cut of this face gives 1.85 J/m², as the mean of its two sides."]}, "run_times": {"this_property": ["The learned potential PET-OMat, first guess at the structure, which DFT may not use (6 atoms): 9 s on 4 vCPUs (AMD EPYC).", "The learned potential PET-OMat, screening and relaxations of candidate slabs, 3 runs (at most 112 atoms): from 30 s (1 face) to 3.5 min (12 faces) on 16 vCPUs, summing to 4.9 min.", "r²SCAN relaxation in a fixed cell, 6 runs (cell with vacuum): from 17 s (12 atoms, 81 k-points, 4 steps) to 2.6 min (48 atoms, 27 k-points, 8 steps) on 16 vCPUs (AMD EPYC), summing to 6.1 min.", "r²SCAN single point, 7 runs: from 25 s (12 atoms, 936 k-points) to 1.9 min (24 atoms, 104 k-points, cell with vacuum) on 16 vCPUs, summing to 6.9 min.", "r²SCAN single point, 4 runs: from 28 s (6 atoms, 1,521 k-points) to 2.0 min (6 atoms, 1,872 k-points) on 4 vCPUs (Intel Xeon), summing to 4.5 min.", "r²SCAN single point (24 atoms, 104 k-points, cell with vacuum): 45 s on 16 vCPUs (AMD EPYC).", "Together these used 5.3 vCPU-hours.", "These runs were for 6 cuts of its faces together."]}}